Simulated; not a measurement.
{"formula": "Nd4N2S3", "space_group": "C2/m", "property": "band gap", "method": {"name": "HSE06, without phonons or spin–orbit coupling", "program": "our DFT code", "known_error": "In our tests on six semiconductors with 4f electrons in the core, HSE06's gap was narrower than the measured one, mostly an edge of absorption, by 0.35 eV on average and by up to 0.6."}, "notes": ["Real 4f levels can lie within the gap, and absorb light below it.", "Coordinates of k are in the reciprocal axes of the conventional cell.", "The remaining notes are on the crystal's structure and ground state.", "Nd is calculated as trivalent, with its 4f electrons held in the core, so their moment and levels are left out. Its PAW file is pslibrary's, regenerated with an added f projector that was set by agreement with VASP."], "caution": "The crystal's structure or ground state is in some doubt; see the notes after the results.", "values": {"band_gap_eV": 2.06, "gap_type": "indirect", "valence_top_at": "zone-boundary point k = (1, 0, −0.5)", "conduction_bottom_at": "zone-boundary point k = (1, 0, 0)", "least_direct_gap_eV": 2.1, "least_direct_gap_at": "zone-boundary point k = (1, 0, −0.5)"}, "structure": {"cell": {"a": 13.468, "b": 3.995, "c": 10.321, "beta": 129.06}, "sites": [["Nd", "4i", 0.2456, 0, 0.3534], ["Nd", "4i", 0.4365, 0, 0.1432], ["N", "4i", 0.3534, 0, 0.6402], ["S", "2a", 0, 0, 0], ["S", "4i", 0.1686, 0, 0.7806]], "relaxed_in": "r²SCAN", "starting_structure": "a calculated one, made by putting other elements into a structure from the Materials Project or the Crystallography Open Database and relaxing it with the learned potential PET-OMat"}, "ground_state": {"method": "r²SCAN", "program": "our DFT code", "energy_above_hull_meV_per_atom": 0, "band_gap_eV": 1.51, "magnetic_order_without_4f_moments": "none"}, "notes_on_the_results": {"notes": ["The remaining notes are on the crystal's structure and ground state.", "Learned potentials relaxed some other structures of this formula and put them higher, and DFT didn't calculate them, so one may still be lower."]}, "run_times": {"this_property": ["Our DFT code, HSE06 single point with band energies (9 atoms, 60 k-points, bands at 4 k-points): 2.5 min on 16 vCPUs (Intel Xeon)."]}}